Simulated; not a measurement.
{"formula": "PbH2F6", "space_group": "C2/c", "property": "Bader charges", "method": {"name": "r²SCAN+rVV10, with Bader's analysis of the density", "program": "our DFT code", "known_error": "In our tests on over 100 crystals, our DFT code's and VASP's mean charges of an element differed by 0.01 e in the median, and by about 0.3 e at most, in perchlorates, where our DFT code's match a calculation with all the electrons."}, "notes": ["Sites are numbered by element in the order of the structure's list, and are given only where an element's atoms differ by 0.05 e or more.", "A Bader charge is not an oxidation state: in a salt it's usually smaller, and in an alloy it also counts how the atoms share the space.", "Our own script averages the atoms' charges, and gives any maximum of the density on a bond between two like atoms of a non-metal or metalloid to those atoms.", "The values leave out spin–orbit coupling.", "The remaining notes are on the crystal's structure and ground state.", "The gap of a halide in r²SCAN+rVV10 is typically 25 to 35% too narrow, by our tests."], "structure": {"cell": {"a": 10.479, "b": 8.131, "c": 4.797, "beta": 106.61}, "sites": [["Pb", "4e", 0, 0.1645, 0.25], ["H", "8f", 0.1283, 0.3363, 0.8005], ["F", "8f", 0.1093, 0.058, 0.6503], ["F", "8f", 0.1075, 0.3743, 0.6001], ["F", "8f", 0.1439, 0.2719, 0.1034]], "relaxed_in": "r²SCAN+rVV10", "starting_structure": "a calculated one from the Alexandria database"}, "values": {"mean_charges_e": {"Pb": 2.52, "H": 0.76, "F": -0.67}, "charges_of_unlike_sites_e": {"F1": -0.65, "F2": -0.74, "F3": -0.63}, "mean_basin_volumes_Å3": {"Pb": 12.4, "H": 0.9, "F": 13.9}}, "ground_state": {"method": "r²SCAN+rVV10", "program": "our DFT code", "energy_above_hull_meV_per_atom": 42, "magnetic_order": "none"}, "run_times": {"this_property": ["Our DFT code, r²SCAN+rVV10 single point with Bader charges (18 atoms, 200 k-points): 10 s on 16 vCPUs (Intel Xeon)."]}}